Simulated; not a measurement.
{"formula": "Hf4N", "space_group": "Pm-3m", "property": "surface energy and work function", "of": {"face": "(1 1 0)", "termination": "half a plane of Hf2N, with 2 Hf at 1.59 Å beneath it as cut"}, "method": {"name": "r²SCAN on a slab", "program": "dft", "known_error": "In our r²SCAN tests, work functions were 0.2 eV too low on average and up to 0.7 (37 faces of 16 crystals), and five elements' mean surface energies within 21% of measurement; compounds' are untested."}, "notes": ["The surface stress is rough: in our test on one face of a metal, it went from 0.8 to 1.9 N/m with the mesh and the thickness.", "The cut leaves half of one plane on each side, and a face that ends in a whole plane can have very different values.", "The cut breaks 42.0 Hf–Hf (3.18 Å) and 10.5 Hf–N (2.25 Å) bonds per nm², for the two new faces together.", "The slab is bare and stoichiometric. A learned potential (PET-OMat) chose its cut and starting positions, from which r²SCAN relaxed it. A reconstruction may have been missed, and no other thickness was tried.", "The values leave out spin–orbit coupling."], "caution": "Some of these results are doubtful; see the notes after them.", "structure": {"cell": {"a": 4.494}, "sites": [["Hf", "1a", 0, 0, 0], ["Hf", "3c", 0, 0.5, 0.5], ["N", "1b", 0.5, 0.5, 0.5]], "relaxed_in": "r²SCAN", "starting_structure": "a calculated one from the Alexandria database", "slab": {"atoms": 50, "thickness_A": 15.9, "surface_cell": {"a": 6.36, "b": 8.99, "gamma": 90.0}}}, "values": {"surface_energy_J_per_m2": 2.33, "work_function_eV": 3.36, "tensile_surface_stress_averaged_over_directions_N_per_m": 0.6, "outer_atoms_move_out_from_slab_middle_A": {"Hf": {"least": -0.14, "greatest": 0.06}, "N": -0.96}}, "ground_state": {"method": "r²SCAN", "program": "dft", "energy_above_hull_meV_per_atom": 82, "magnetic_order": "none"}, "notes_on_the_results": {"notes": ["Relaxing forms new Hf–N bonds of 2.38 Å in place of severed ones.", "It moves N atoms by up to 1.3 Å, so the values are of a face that has rearranged, and may no longer end as it was cut.", "Another cut of this face gives 2.42 J/m², as the mean of its two sides.", "Another cut of this face gives 2.34 J/m²."]}, "run_times": {"this_property": ["The learned potential PET-OMat, first guess at the structure, which DFT may not use (5 atoms): 11 s on 4 vCPUs (AMD EPYC).", "The learned potential PET-OMat, screening and relaxations of candidate slabs, 3 runs (at most 112 atoms): from 30 s (1 face) to 2.3 min (7 faces) on 16 vCPUs, summing to 3.6 min.", "r²SCAN relaxation in a fixed cell (15 atoms, 81 k-points, cell with vacuum, 5 steps): 3.1 min on 4 vCPUs (AMD EPYC 7R43).", "r²SCAN relaxation in a fixed cell (60 atoms, 24 k-points, cell with vacuum, 8 steps): 9 s on one H100 GPU.", "r²SCAN single point, 3 runs: from 12 s (5 atoms, 2,535 k-points) to 2.4 min (10 atoms, 1,125 k-points) on 4 vCPUs, summing to 3.4 min.", "r²SCAN single point (60 atoms, 45 k-points, cell with vacuum): 1.9 min on 16 vCPUs (AMD EPYC).", "r²SCAN relaxation in a fixed cell, 4 runs (cell with vacuum): from 53 s (30 atoms, 36 k-points, 9 steps) to 4.7 min (50 atoms, 30 k-points, 6 steps) on 16 vCPUs, summing to 8.9 min.", "r²SCAN single point, 4 runs: from 44 s (10 atoms, 1,323 k-points) to 4.3 min (50 atoms, 63 k-points, cell with vacuum) on 16 vCPUs (Intel Xeon), summing to 9.6 min.", "r²SCAN single point, 3 runs: from 40 s (5 atoms, 2,025 k-points) to 94 s (30 atoms, 81 k-points, cell with vacuum) on 4 vCPUs, summing to 3.7 min.", "Together these used 7.1 vCPU-hours and 9 s of an H100.", "These runs were for 6 cuts of its faces together."]}}